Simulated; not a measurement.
{"material": "amorphous Al₆₅Nb₃₅ oxide", "family": "amorphous high-κ oxides", "design": {"base": "Al", "second": "Nb", "second_percent": 35, "third": null, "third_percent": 0, "fourth": null, "fourth_percent": 0, "nitrogen": 0}, "nominal_atomic_percent": {"Al": 22.81, "Nb": 12.28, "O": 64.91}, "method": "One cell of this glass, which learned potentials quenched from the melt and DFT then relaxed. One cell's values scatter about the glass's. Springs kept the hot anions from pairing. So fast a quench leaves more disorder than a real glass has, and the composition may really crystallise or unmix. VASP then calculated the cells in r²SCAN+rVV10 at one k-point, without spin. A cell counts as relaxed if no force is over 0.15 eV/Å. A learned potential proposes how the ions follow a strain or a field, and directions in which it slides are pinned. That can leave one cell's modulus a fifth too high. The moduli are Voigt's averages, an upper bound. Neighbours are counted within 1.32 times the cation's usual distance to its three nearest anions, and their means are over the cations. The mean bond length averages each kind of bond's median. The formation energy is from the elements' crystals and molecules, whose runs had their own cutoff and k-meshes, with no correction. The electrons' responses are plain r²SCAN's. The spectrum is of independent electrons on a finer mesh, with the empty bands raised by HSE06's shift. Tauc's line is fitted where α is 30,000 to 200,000 per cm, and no gap is given where it ends well below the cells' lowest transitions. The index is at 633 nm, from ε∞ in a finite field, with that spectrum's dispersion.", "check_against_measurements": {"summary": "Against measurements on dense films and bulk glasses of oxides and oxynitrides, this method's mean error, and its root-mean-square error in a change, were: density 1% low and 5% (45 cases); Young's modulus 18% low and 21% (29 cases); index 1% high and 3% (34 cases); dielectric constant κ 3% low and 37% (76 cases); Tauc gap 13% low and 23% (31 cases, and 1 with no value). Over amorphous materials of all sorts, they were 1% high and 2% for 50 bond lengths, and 1% high and 13% for 53 coordination numbers. No formation energy or thermal conductivity was compared.", "properties": {"density": {"bar": "met", "least_change_taken_as_resolved": "12%"}, "Young's modulus": {"bar": "missed, with an error in a change of 21% (23% among films), against a bar of 11% and 64% for predicting no change", "least_change_taken_as_resolved": "26%"}, "refractive index": {"bar": "missed, with an error in a change of 4.1% among films, against a bar of 3.5% and 19% for predicting no change", "least_change_taken_as_resolved": "7%"}, "dielectric constant κ": {"bar": "missed, with an error in a change of 37% (45% among films), against a bar of 15% and 90% for predicting no change", "least_change_taken_as_resolved": "57%"}, "Tauc gap": {"bar": "missed, with an error in a change of 23%, against a bar of 9% and 39% for predicting no change", "least_change_taken_as_resolved": "26%"}, "mean bond length": {"bar": "missed, with an error in a change of 2.7% among films, against a bar of 2% and 22% for predicting no change", "least_change_taken_as_resolved": "4%"}, "mean coordination number": {"bar": "missed, with an error in a change of 13% (15% among films), against a bar of 10% and 69% for predicting no change", "least_change_taken_as_resolved": "17%"}}}, "atoms_in_the_cell": {"Al": 22, "Nb": 12, "O": 63}, "density_g_per_cm3": 3.926, "youngs_modulus_gpa": 123.3, "mean_coordination": 5.176, "mean_bond_length_angstrom": 1.9, "formation_energy_ev_per_atom": -3.06, "static_dielectric_constant": 11.517, "refractive_index": 1.915, "tauc_gap_ev": 4.507, "bulk_modulus_gpa": 105.27, "shear_modulus_gpa": 47.249, "electronic_dielectric_constant": 3.544, "hse06_gap_between_levels_at_gamma_ev": 4.297, "failures": [], "structure_from_the_learned_potential": {"cubic_cell_side_angstrom": 10.495, "positions_angstrom": {"Al": [[9.677, 6.075, 8.602], [8.056, 1.209, 9.311], [5.085, 4.052, 8.149], [0.404, 3.502, 5.092], [6.669, 8.634, 9.41], [0.827, 7.017, 6.198], [2.892, 1.951, 6.726], [6.724, 7.858, 1.564], [4.239, 7.719, 0.286], [2.821, 3.372, 1.829], [5.53, 5.17, 5.54], [7.741, 2.918, 6.505], [0.345, 3.362, 7.787], [6.304, 0.187, 0.804], [1.48, 8.08, 10.374], [5.436, 2.77, 0.271], [2.416, 8.862, 2.851], [0.186, 4.089, 2.272], [2.339, 5.823, 8.598], [5.265, 5.194, 2.195], [7.612, 10.25, 6.568], [4.557, 7.186, 7.558]], "Nb": [[7.891, 3.903, 0.381], [0.213, 0.019, 5.057], [0.136, 1.968, 0.093], [2.363, 9.333, 7.251], [3.18, 1.555, 9.633], [7.915, 4.598, 3.824], [9.779, 10.042, 1.923], [7.191, 9.718, 3.736], [9.401, 6.854, 0.974], [7.801, 7.185, 6.608], [2.547, 5.507, 4.073], [4.455, 0.972, 3.885]], "O": [[1.562, 3.165, 6.456], [0.26, 1.773, 4.623], [3.554, 4.897, 2.412], [7.162, 1.96, 0.288], [1.254, 3.397, 1.022], [7.486, 3.036, 4.707], [3.492, 9.93, 3.767], [5.938, 5.195, 3.826], [2.813, 8.572, 1.14], [1.902, 0.857, 0.218], [8.974, 5.254, 10.124], [5.093, 7.796, 9.127], [1.833, 0.486, 6.208], [7.274, 8.798, 7.672], [4.108, 1.897, 5.457], [8.518, 7.746, 2.379], [9.496, 3.456, 6.584], [3.697, 3.256, 0.218], [7.682, 7.625, 0.016], [7.898, 8.685, 5.317], [5.831, 6.7, 6.381], [6.186, 3.843, 9.503], [9.348, 3.151, 1.348], [9.396, 10.489, 6.347], [10.472, 7.164, 9.742], [7.889, 6.116, 8.106], [1.076, 8.717, 5.821], [5.957, 0.61, 2.69], [1.616, 3.837, 3.466], [6.418, 0.205, 5.206], [1.189, 2.297, 8.935], [4.824, 1.072, 0.041], [0.829, 9.55, 3.3], [8.007, 5.236, 1.917], [1.7, 9.136, 8.95], [0.951, 5.574, 5.19], [2.604, 7.275, 3.645], [0.177, 5.812, 1.856], [6.167, 8.313, 3.226], [9.742, 4.105, 3.799], [2.704, 6.751, 10.052], [5.584, 9.01, 0.712], [7.814, 10.031, 1.702], [7.004, 10.33, 9.634], [0.142, 8.557, 1.062], [6.102, 3.777, 1.563], [0.143, 1.14, 1.918], [2.188, 7.047, 7.32], [5.365, 6.626, 1.255], [9.151, 2.764, 9.333], [8.057, 5.826, 5.16], [6.186, 3.973, 6.724], [9.082, 10.334, 3.747], [3.784, 2.863, 8.087], [3.295, 0.52, 8.053], [3.613, 2.058, 2.683], [4.064, 5.502, 8.084], [7.569, 1.411, 7.506], [3.788, 5.115, 5.34], [0.706, 5.005, 8.392], [9.793, 6.993, 6.994], [9.512, 0.434, 10.303], [4.033, 8.72, 6.827]]}}, "structure_relaxed_by_dft": {"cubic_cell_side_angstrom": 10.474, "positions_angstrom": {"Al": [[9.647, 6.069, 8.573], [8.099, 1.203, 9.271], [5.073, 4.055, 8.148], [0.354, 3.519, 5.134], [6.642, 8.617, 9.398], [0.818, 6.999, 6.177], [2.864, 1.968, 6.723], [6.716, 7.817, 1.552], [4.224, 7.682, 0.273], [2.827, 3.348, 1.842], [5.481, 5.156, 5.531], [7.695, 2.92, 6.487], [0.253, 3.304, 7.846], [6.312, 0.18, 0.801], [1.487, 8.071, 10.351], [5.444, 2.765, 0.276], [2.418, 8.859, 2.857], [0.181, 4.059, 2.261], [2.308, 5.793, 8.582], [5.242, 5.178, 2.204], [7.56, 10.237, 6.542], [4.53, 7.166, 7.528]], "Nb": [[7.863, 3.941, 0.41], [0.206, 0.037, 5.059], [0.223, 1.939, 0.094], [2.359, 9.309, 7.23], [3.205, 1.53, 9.601], [7.876, 4.568, 3.82], [9.775, 10.047, 1.91], [7.183, 9.692, 3.698], [9.395, 6.859, 0.969], [7.776, 7.181, 6.588], [2.507, 5.491, 4.049], [4.479, 0.969, 3.906]], "O": [[1.505, 3.148, 6.494], [0.238, 1.792, 4.632], [3.535, 4.891, 2.405], [7.207, 2.005, 0.232], [1.268, 3.401, 1.005], [7.433, 3.006, 4.697], [3.506, 9.912, 3.775], [5.914, 5.194, 3.825], [2.827, 8.555, 1.148], [1.927, 0.813, 0.239], [8.953, 5.242, 10.084], [5.072, 7.77, 9.094], [1.814, 0.49, 6.222], [7.23, 8.787, 7.653], [4.079, 1.925, 5.449], [8.517, 7.763, 2.388], [9.433, 3.475, 6.557], [3.707, 3.232, 0.229], [7.683, 7.598, 0.011], [7.856, 8.683, 5.299], [5.81, 6.68, 6.361], [6.175, 3.888, 9.509], [9.333, 3.149, 1.299], [9.35, 10.471, 6.343], [10.446, 7.162, 9.72], [7.853, 6.128, 8.098], [1.054, 8.705, 5.811], [5.962, 0.618, 2.659], [1.599, 3.814, 3.446], [6.379, 0.226, 5.165], [1.303, 2.3, 8.94], [4.87, 1.072, 0.04], [0.837, 9.561, 3.301], [7.964, 5.261, 1.906], [1.695, 9.132, 8.938], [0.907, 5.533, 5.186], [2.553, 7.27, 3.649], [0.168, 5.783, 1.848], [6.147, 8.285, 3.196], [9.694, 4.073, 3.769], [2.693, 6.727, 10.033], [5.597, 8.978, 0.675], [7.806, 10.015, 1.692], [7.05, 10.306, 9.623], [0.161, 8.539, 1.07], [6.095, 3.747, 1.601], [0.175, 1.17, 1.954], [2.166, 7.039, 7.318], [5.359, 6.589, 1.231], [9.318, 2.685, 9.182], [8.035, 5.782, 5.164], [6.16, 3.975, 6.717], [9.064, 10.326, 3.732], [3.809, 2.837, 8.079], [3.326, 0.498, 8.028], [3.633, 2.048, 2.69], [4.032, 5.483, 8.057], [7.528, 1.417, 7.49], [3.745, 5.097, 5.322], [0.677, 4.982, 8.384], [9.758, 6.998, 6.974], [9.52, 0.428, 10.333], [4.021, 8.69, 6.773]]}}, "run_times": ["melt and quench on the learned potential PET-MAD-S 1.6 (with VASP's single points, to correct its pressure), 6 runs (97 to 102 atoms): 9,201 to 10,326 s each on 4 vCPUs (AMD EPYC).", "r²SCAN+rVV10 relaxation in VASP, 6 runs (97 to 102 atoms): 191 to 904 s each on 16 vCPUs (AMD EPYC, Intel Xeon).", "r²SCAN response to a field in VASP, 4 runs (97 to 102 atoms): 787 to 2,163 s each on 16 vCPUs (AMD EPYC, Intel Xeon).", "r²SCAN+rVV10 force constants in VASP, 4 runs (97 to 102 atoms): 379 to 895 s each on 16 vCPUs (AMD EPYC, Intel Xeon).", "r²SCAN+rVV10 elastic constants in VASP, 6 runs (97 to 102 atoms): 546 to 1,230 s each on 16 vCPUs (AMD EPYC, Intel Xeon).", "HSE06 levels in VASP, 4 runs (97 to 102 atoms): 145 to 209 s each on 16 vCPUs (AMD EPYC, Intel Xeon).", "r²SCAN optical spectrum in VASP, 4 runs (97 to 102 atoms): 487 to 768 s each on 16 vCPUs (AMD EPYC)."]}